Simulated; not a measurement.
{"material": "MoSi₂ on N-terminated diamond(001)", "family": "contacts to diamond", "design": {"semiconductor": "diamond", "face": "(001)", "contact": "MoSi2", "termination": "N"}, "name": "MoSi₂ on N-terminated diamond(001)", "semiconductor": "diamond", "semiconductor_face": "(001)", "contact": "MoSi2", "contact_structure": "MoSi₂ type", "contact_space_group": "I4/mmm", "spin": "none, so any magnetic order is left out", "terminating_element": "N", "segregated_element": null, "method": "Periodic cells of alternating semiconductor and contact, each with two interfaces and its own orientation of the contact, which takes the strain. The learned potential PET-MAD chose each cell's endings and arrangement. Our DFT code then relaxed all but the semiconductor's middle in r²SCAN (PAW, 480 eV). A barrier joins r²SCAN's Fermi level to the bulk's HSE06 band edges through the electrostatic potential in that middle, with spin–orbit coupling in the valence edge. It and the interface energy are means of the cell's two interfaces. The interface energy is against the bulk semiconductor and the strained contact, whose strain energy is the learned potential's, at the chemical potentials given, which are in the middle of any range that is left free, and against the pure element for any added atoms. That with no reservoir has each cell at the potentials that favour it least, of those that the two crystals allow. A relaxation has settled once its forces are under 0.12 eV/Å and the next step promises under 0.03 eV, or once they are under 0.35 eV/Å and two steps have gained under 0.03 eV.", "check_against_measurements": {"summary": "This method failed its comparison with measurements on such contacts. Against published hole barriers of 38 contacts on bare or terminated diamond, it was 0.62 eV off (root mean square), and 0.31 eV too high on average. The difference between two contacts or terminations was 0.66 eV off, which ties with the 0.67 eV of predicting none. Compounds and interface energies are unchecked. That comparison came before terminated faces were made to keep their order, and a rerun of most of those cases was no better. The calculated gap is 5.30 eV, against a measured 5.47 (as quoted by Baumann and Nemanich, Journal of Applied Physics 83, 2072, 1998). So these values are this method's, and aren't known to be a real contact's.", "properties": {}}, "notes": ["with one cell, the barrier is that of the arrangement found, and another search could give a different one", "every interface is clean and at 0 K; the search lets the outer 3 to 4 Å of each crystal mix, which for a reactive metal can take up most or all of the contact, as that may be only 11 Å thick", "the search is short and can miss the lowest arrangement, and the barriers have no image lowering or band bending", "the k-mesh is shifted to leave out the zone's centre, so states at a band's very edge aren't sampled; a negative barrier means that the Fermi level lies in the band, and its size is rough", "VASP supplied the band edges' small steps from the k-mesh to the true extrema, and the spin–orbit shift", "each face has one terminating atom for each of its outer atoms, and the search favoured arrangements that keep that layer on it under the contact"], "electron_barrier_eV": 3.24, "hole_barrier_eV": 2.06, "hse06_band_gap_eV": 5.3, "interface_energy_J_per_m2": 4.32, "interface_energy_with_no_reservoir_J_per_m2": 4.32, "values_are": "means over the cells", "cells_without_a_result": 0, "barrier_standard_error_eV": 0.17, "barrier_standard_error_is": "from the 0.17 eV by which such a contact's cells usually scatter", "chemical_potentials_against_the_elements_eV": {"C": 0.0, "Mo": -0.71, "Si": -0.35}, "cells": [{"contact_face": "(001)", "contact_strains_percent": [-0.5, -0.5], "area_angstrom2": 50.7, "formula": "C136Mo20N16Si40", "electron_barrier_eV": 3.24, "hole_barrier_eV": 2.06, "interface_energy_J_per_m2": 4.32, "k_mesh": [4, 4, 1], "largest_force_eV_per_angstrom": 0.285, "relaxation_settled": true, "thickest_mixed_layer_angstrom": 0.0, "contact_atoms": 60, "contact_atoms_over_3.6_angstrom_from_the_semiconductors": 50, "structure_from_the_learned_potential": {"lattice_angstrom": [[5.035, 5.035, 0.0], [-5.035, 5.035, 0.0], [3.421, 0.742, 33.717]], "species": ["Si", "Si", "Si", "Si", "Si", "Mo", "Mo", "Mo", "Mo", "Mo", "Si", "Si", "Si", "Si", "Si", "N", "N", "N", "N", "N", "N", "N", "N", "C", "C", "C", "C", "C", "C", "C", "C", "C", "C", "C", "C", "C", "C", "C", "C", "C", "C", "C", "C", "C", "C", "C", "C", "C", "C", "C", "C", "C", "C", "C", "C", "C", "C", "C", "C", "C", "C", "C", "C", "C", "C", "C", "C", "C", "C", "C", "C", "C", "C", "C", "C", "C", "C", "C", "C", "C", "C", "C", "C", "C", "C", "C", "C", "C", "C", "C", "C", "C", "C", "C", "C", "C", "C", "C", "C", "C", "C", "C", "C", "C", "C", "C", "C", "C", "C", "C", "C", "C", "C", "C", "C", "C", "C", "C", "C", "C", "C", "C", "C", "C", "C", "C", "C", "C", "C", "C", "C", "C", "C", "C", "C", "C", "C", "C", "C", "C", "C", "C", "C", "C", "C", "C", "C", "C", "C", "C", "C", "C", "C", "C", "C", "C", "C", "C", "C", "N", "N", "N", "N", "N", "N", "N", "N", "Si", "Si", "Si", "Si", "Si", "Mo", "Mo", "Mo", "Mo", "Mo", "Si", "Si", "Si", "Si", "Si", "Si", "Si", "Si", "Si", "Si", "Mo", "Mo", "Mo", "Mo", "Mo", "Si", "Si", "Si", "Si", "Si", "Si", "Si", "Si", "Si", "Si", "Mo", "Mo", "Mo", "Mo", "Mo", "Si", "Si", "Si", "Si", "Si"], "cartesian_positions_angstrom": [[1.95, 5.226, -12.326], [-1.094, 6.214, -12.319], [0.943, 2.169, -12.317], [-2.104, 3.132, -12.226], [-0.077, 9.291, -12.171], [-0.052, 4.18, -11.145], [2.915, 3.223, -11.088], [0.83, 7.168, -11.072], [-3.006, 5.24, -11.045], [-1.107, 1.185, -10.987], [1.031, 2.266, -9.727], [1.728, 5.172, -9.707], [-1.135, 6.425, -9.468], [-1.374, 3.7, -9.241], [1.263, 8.78, -9.16], [-1.213, 5.063, -8.039], [-1.255, 7.565, -7.998], [1.219, 2.504, -7.976], [1.361, 5.038, -7.968], [-1.283, 2.487, -7.947], [-3.831, 5.028, -7.936], [3.784, 5.045, -7.925], [1.256, 7.542, -7.911], [2.514, 2.522, -7.178], [0.067, 5.042, -7.171], [-0.004, 2.51, -7.131], [2.573, 5.03, -7.13], [4.985, 5.042, -7.121], [-2.564, 5.052, -7.124], [-0.004, 7.555, -7.119], [2.515, 7.532, -7.098], [0.013, 3.784, -6.248], [-2.524, 6.302, -6.247], [0.007, 6.29, -6.241], [2.527, 3.765, -6.228], [-2.513, 3.78, -6.234], [-0.006, 1.264, -6.214], [-0.018, 8.805, -6.211], [2.522, 6.291, -6.208], [-1.259, 6.287, -5.355], [1.264, 3.775, -5.354], [-1.254, 3.785, -5.355], [1.254, 8.816, -5.342], [1.258, 1.268, -5.343], [1.263, 6.293, -5.339], [3.774, 3.764, -5.334], [-1.259, 1.261, -5.332], [-1.258, 5.034, -4.457], [1.26, 5.034, -4.455], [1.256, 2.524, -4.45], [-1.26, 7.546, -4.448], [1.265, 7.554, -4.45], [-3.777, 5.039, -4.452], [-1.257, 2.522, -4.451], [3.77, 5.031, -4.447], [0.0, 0.0, -3.561], [0.0, 2.518, -3.561], [-2.518, 2.518, -3.561], [-2.518, 5.036, -3.561], [2.518, 2.518, -3.561], [2.518, 5.036, -3.561], [0.0, 5.036, -3.561], [0.0, 7.553, -3.561], [0.0, 1.259, -2.67], [0.0, 3.777, -2.67], [-2.518, 3.777, -2.67], [-2.518, 6.294, -2.67], [2.518, 3.777, -2.67], [2.518, 6.294, -2.67], [0.0, 6.294, -2.67], [0.0, 8.812, -2.67], [-3.777, 3.777, -1.78], [1.259, 1.259, -1.78], [-1.259, 1.259, -1.78], [-1.259, 3.777, -1.78], [-1.259, 6.294, -1.78], [3.777, 3.777, -1.78], [1.259, 3.777, -1.78], [1.259, 6.294, -1.78], [-3.777, 5.036, -0.89], [1.259, 2.518, -0.89], [-1.259, 2.518, -0.89], [-1.259, 5.036, -0.89], [-1.259, 7.553, -0.89], [3.777, 5.036, -0.89], [1.259, 5.036, -0.89], [1.259, 7.553, -0.89], [-2.518, 2.518, 0.0], [-2.518, 5.036, 0.0], [0.0, 0.0, 0.0], [0.0, 2.518, 0.0], [0.0, 5.036, 0.0], [0.0, 7.553, 0.0], [2.518, 2.518, 0.0], [2.518, 5.036, 0.0], [-2.518, 3.777, 0.89], [-2.518, 6.294, 0.89], [0.0, 1.259, 0.89], [0.0, 3.777, 0.89], [0.0, 6.294, 0.89], [0.0, 8.812, 0.89], [2.518, 3.777, 0.89], [2.518, 6.294, 0.89], [-1.259, 1.259, 1.78], [-1.259, 3.777, 1.78], [-3.777, 3.777, 1.78], [1.259, 1.259, 1.78], [1.259, 3.777, 1.78], [1.259, 6.294, 1.78], [-1.259, 6.294, 1.78], [3.777, 3.777, 1.78], [-1.259, 2.518, 2.67], [-1.259, 5.036, 2.67], [-3.777, 5.036, 2.67], [1.259, 2.518, 2.67], [1.259, 5.036, 2.67], [1.259, 7.553, 2.67], [-1.259, 7.553, 2.67], [3.777, 5.036, 2.67], [0.0, 0.0, 3.561], [0.0, 2.518, 3.561], [-2.518, 2.518, 3.561], [-2.518, 5.036, 3.561], [2.518, 2.518, 3.561], [2.518, 5.036, 3.561], [0.0, 5.036, 3.561], [0.0, 7.553, 3.561], [2.517, 3.773, 4.439], [-0.006, 1.262, 4.447], [-0.003, 3.78, 4.447], [2.511, 6.294, 4.447], [0.004, 8.811, 4.447], [0.001, 6.292, 4.446], [-2.512, 6.293, 4.448], [-2.52, 3.779, 4.452], [1.257, 3.777, 5.325], [1.262, 1.263, 5.326], [-1.268, 1.253, 5.335], [-1.252, 8.811, 5.328], [1.252, 6.296, 5.342], [-1.269, 3.781, 5.346], [-3.772, 3.782, 5.352], [-1.253, 6.304, 5.347], [1.264, 2.523, 6.198], [3.774, 5.02, 6.208], [1.255, 5.031, 6.207], [-1.258, 2.522, 6.226], [-3.779, 5.05, 6.236], [-1.257, 7.564, 6.227], [1.259, 7.551, 6.244], [-1.264, 5.048, 6.244], [0.026, 2.515, 7.09], [-0.008, 10.058, 7.109], [2.511, 7.505, 7.122], [2.508, 4.988, 7.123], [0.012, 5.027, 7.12], [2.517, 2.584, 7.131], [-2.527, 5.102, 7.163], [-0.005, 7.544, 7.164], [0.002, 1.252, 7.888], [2.511, 3.792, 7.929], [2.526, 6.24, 7.938], [0.027, 3.755, 7.94], [-2.534, 6.398, 7.958], [0.018, 6.248, 7.967], [-0.016, 8.808, 7.99], [-2.548, 3.819, 8.031], [-1.213, 1.267, 9.156], [-1.186, 3.653, 9.234], [1.114, 8.931, 9.461], [-2.672, 6.747, 9.702], [0.247, 6.058, 9.72], [1.323, 3.913, 10.984], [2.302, 7.044, 11.044], [0.374, 0.808, 11.076], [-0.713, 7.932, 11.089], [-1.674, 4.969, 11.14], [3.288, 4.938, 12.174], [-0.624, 2.913, 12.222], [-3.704, 3.922, 12.319], [0.337, 5.959, 12.316], [-2.722, 6.97, 12.324], [-0.692, 7.962, 13.622], [-1.688, 4.931, 13.652], [2.361, 6.963, 13.606], [1.323, 3.94, 13.583], [0.301, 0.89, 13.616], [3.333, 4.938, 14.909], [-2.706, 6.961, 14.929], [-3.708, 3.928, 14.934], [0.33, 5.944, 14.924], [-0.677, 2.92, 14.916], [-0.688, 7.961, 16.197], [-1.69, 4.94, 16.207], [2.339, 6.95, 16.193], [1.329, 3.931, 16.195], [0.319, 0.911, 16.194], [3.342, 4.938, 17.512], [-2.7, 6.954, 17.528], [-3.705, 3.936, 17.522], [0.321, 5.944, 17.527], [-0.686, 2.928, 17.521], [2.333, 6.955, 18.785], [1.323, 3.924, 18.803], [0.329, 0.917, 18.789], [-0.686, 7.952, 18.795], [-1.691, 4.948, 18.81], [3.335, 4.935, 20.066], [-2.692, 6.959, 20.136], [-3.704, 3.941, 20.097], [0.332, 5.923, 20.113], [-0.706, 2.946, 20.104]]}, "structure_relaxed_in_r2scan": {"lattice_angstrom": [[5.035, 5.035, 0.0], [-5.035, 5.035, 0.0], [3.404, 0.715, 33.824]], "species": ["Si", "Si", "Si", "Si", "Si", "Mo", "Mo", "Mo", "Mo", "Mo", "Si", "Si", "Si", "Si", "Si", "N", "N", "N", "N", "N", "N", "N", "N", "C", "C", "C", "C", "C", "C", "C", "C", "C", "C", "C", "C", "C", "C", "C", "C", "C", "C", "C", "C", "C", "C", "C", "C", "C", "C", "C", "C", "C", "C", "C", "C", "C", "C", "C", "C", "C", "C", "C", "C", "C", "C", "C", "C", "C", "C", "C", "C", "C", "C", "C", "C", "C", "C", "C", "C", "C", "C", "C", "C", "C", "C", "C", "C", "C", "C", "C", "C", "C", "C", "C", "C", "C", "C", "C", "C", "C", "C", "C", "C", "C", "C", "C", "C", "C", "C", "C", "C", "C", "C", "C", "C", "C", "C", "C", "C", "C", "C", "C", "C", "C", "C", "C", "C", "C", "C", "C", "C", "C", "C", "C", "C", "C", "C", "C", "C", "C", "C", "C", "C", "C", "C", "C", "C", "C", "C", "C", "C", "C", "C", "C", "C", "C", "C", "C", "C", "N", "N", "N", "N", "N", "N", "N", "N", "Si", "Si", "Si", "Si", "Si", "Mo", "Mo", "Mo", "Mo", "Mo", "Si", "Si", "Si", "Si", "Si", "Si", "Si", "Si", "Si", "Si", "Mo", "Mo", "Mo", "Mo", "Mo", "Si", "Si", "Si", "Si", "Si", "Si", "Si", "Si", "Si", "Si", "Mo", "Mo", "Mo", "Mo", "Mo", "Si", "Si", "Si", "Si", "Si"], "cartesian_positions_angstrom": [[1.922, 5.277, -12.349], [-1.103, 6.192, -12.362], [0.975, 2.176, -12.335], [-2.124, 3.16, -12.255], [-0.08, 9.348, -12.216], [-0.036, 4.171, -11.161], [2.931, 3.3, -11.074], [0.773, 7.223, -11.083], [-2.983, 5.26, -11.011], [-1.136, 1.227, -10.966], [1.056, 2.269, -9.731], [1.692, 5.237, -9.707], [-1.104, 6.461, -9.473], [-1.379, 3.71, -9.268], [1.231, 8.748, -9.162], [-1.23, 5.06, -8.03], [-1.268, 7.554, -7.982], [1.215, 2.501, -7.972], [1.344, 5.035, -7.962], [-1.292, 2.494, -7.937], [-3.818, 5.011, -7.941], [3.794, 5.04, -7.933], [1.253, 7.546, -7.887], [2.502, 2.518, -7.176], [0.054, 5.039, -7.167], [-0.007, 2.509, -7.138], [2.573, 5.037, -7.139], [4.992, 5.05, -7.127], [-2.557, 5.04, -7.131], [-0.011, 7.556, -7.112], [2.508, 7.537, -7.091], [0.013, 3.779, -6.247], [-2.531, 6.294, -6.252], [0.003, 6.289, -6.241], [2.526, 3.765, -6.238], [-2.514, 3.782, -6.215], [-0.011, 1.264, -6.221], [-0.023, 8.812, -6.215], [2.529, 6.293, -6.205], [-1.263, 6.287, -5.357], [1.268, 3.775, -5.352], [-1.25, 3.787, -5.348], [1.247, 8.817, -5.339], [1.253, 1.262, -5.344], [1.259, 6.297, -5.34], [3.771, 3.764, -5.335], [-1.256, 1.261, -5.327], [-1.259, 5.037, -4.451], [1.259, 5.036, -4.452], [1.26, 2.519, -4.45], [-1.261, 7.544, -4.449], [1.256, 7.556, -4.444], [-3.779, 5.036, -4.446], [-1.253, 2.523, -4.447], [3.775, 5.03, -4.445], [0.0, 0.0, -3.561], [0.0, 2.518, -3.561], [-2.518, 2.518, -3.561], [-2.518, 5.036, -3.561], [2.518, 2.518, -3.561], [2.518, 5.036, -3.561], [0.0, 5.036, -3.561], [0.0, 7.553, -3.561], [0.0, 1.259, -2.67], [0.0, 3.777, -2.67], [-2.518, 3.777, -2.67], [-2.518, 6.294, -2.67], [2.518, 3.777, -2.67], [2.518, 6.294, -2.67], [0.0, 6.294, -2.67], [0.0, 8.812, -2.67], [-3.777, 3.777, -1.78], [1.259, 1.259, -1.78], [-1.259, 1.259, -1.78], [-1.259, 3.777, -1.78], [-1.259, 6.294, -1.78], [3.777, 3.777, -1.78], [1.259, 3.777, -1.78], [1.259, 6.294, -1.78], [-3.777, 5.036, -0.89], [1.259, 2.518, -0.89], [-1.259, 2.518, -0.89], [-1.259, 5.036, -0.89], [-1.259, 7.553, -0.89], [3.777, 5.036, -0.89], [1.259, 5.036, -0.89], [1.259, 7.553, -0.89], [-2.518, 2.518, 0.0], [-2.518, 5.036, 0.0], [0.0, 0.0, 0.0], [0.0, 2.518, 0.0], [0.0, 5.036, 0.0], [0.0, 7.553, 0.0], [2.518, 2.518, 0.0], [2.518, 5.036, 0.0], [-2.518, 3.777, 0.89], [-2.518, 6.294, 0.89], [0.0, 1.259, 0.89], [0.0, 3.777, 0.89], [0.0, 6.294, 0.89], [0.0, 8.812, 0.89], [2.518, 3.777, 0.89], [2.518, 6.294, 0.89], [-1.259, 1.259, 1.78], [-1.259, 3.777, 1.78], [-3.777, 3.777, 1.78], [1.259, 1.259, 1.78], [1.259, 3.777, 1.78], [1.259, 6.294, 1.78], [-1.259, 6.294, 1.78], [3.777, 3.777, 1.78], [-1.259, 2.518, 2.67], [-1.259, 5.036, 2.67], [-3.777, 5.036, 2.67], [1.259, 2.518, 2.67], [1.259, 5.036, 2.67], [1.259, 7.553, 2.67], [-1.259, 7.553, 2.67], [3.777, 5.036, 2.67], [0.0, 0.0, 3.561], [0.0, 2.518, 3.561], [-2.518, 2.518, 3.561], [-2.518, 5.036, 3.561], [2.518, 2.518, 3.561], [2.518, 5.036, 3.561], [0.0, 5.036, 3.561], [0.0, 7.553, 3.561], [2.521, 3.774, 4.447], [-0.006, 1.256, 4.447], [-0.007, 3.782, 4.45], [2.514, 6.292, 4.448], [0.009, 8.81, 4.451], [0.001, 6.296, 4.453], [-2.517, 6.297, 4.452], [-2.516, 3.775, 4.453], [1.256, 3.776, 5.329], [1.258, 1.26, 5.339], [-1.267, 1.251, 5.341], [-1.248, 8.808, 5.335], [1.256, 6.294, 5.349], [-1.268, 3.785, 5.353], [-3.768, 3.778, 5.354], [-1.257, 6.298, 5.353], [1.262, 2.527, 6.207], [3.774, 5.015, 6.215], [1.254, 5.026, 6.22], [-1.263, 2.523, 6.223], [-3.779, 5.041, 6.244], [-1.251, 7.56, 6.239], [1.254, 7.548, 6.252], [-1.267, 5.047, 6.253], [0.02, 2.513, 7.098], [-0.009, 10.06, 7.12], [2.507, 7.517, 7.133], [2.502, 4.997, 7.132], [0.008, 5.03, 7.139], [2.514, 2.577, 7.145], [-2.528, 5.1, 7.171], [-0.003, 7.538, 7.18], [0.007, 1.255, 7.891], [2.518, 3.798, 7.938], [2.542, 6.258, 7.946], [0.016, 3.749, 7.945], [-2.527, 6.387, 7.972], [0.015, 6.251, 7.978], [-0.007, 8.803, 7.991], [-2.55, 3.812, 8.031], [-1.194, 1.232, 9.169], [-1.2, 3.659, 9.274], [1.088, 8.97, 9.479], [-2.721, 6.729, 9.718], [0.247, 6.092, 9.738], [1.292, 3.902, 10.973], [2.294, 7.088, 11.018], [0.33, 0.774, 11.092], [-0.782, 7.967, 11.083], [-1.652, 5.001, 11.17], [3.242, 4.956, 12.225], [-0.641, 2.912, 12.263], [-3.673, 3.933, 12.37], [0.343, 6.012, 12.344], [-2.758, 6.959, 12.358], [-0.725, 7.977, 13.655], [-1.704, 4.944, 13.7], [2.338, 6.968, 13.647], [1.296, 3.945, 13.637], [0.269, 0.908, 13.664], [3.302, 4.954, 14.929], [-2.73, 6.973, 14.967], [-3.734, 3.939, 14.959], [0.309, 5.958, 14.968], [-0.703, 2.93, 14.957], [-0.714, 7.969, 16.241], [-1.713, 4.954, 16.249], [2.312, 6.964, 16.242], [1.301, 3.944, 16.246], [0.297, 0.919, 16.242], [3.318, 4.943, 17.585], [-2.724, 6.968, 17.59], [-3.735, 3.948, 17.594], [0.296, 5.958, 17.59], [-0.713, 2.937, 17.591], [2.307, 6.968, 18.872], [1.295, 3.935, 18.879], [0.302, 0.927, 18.864], [-0.709, 7.96, 18.868], [-1.715, 4.965, 18.906], [3.308, 4.939, 20.133], [-2.724, 6.972, 20.196], [-3.727, 3.958, 20.178], [0.3, 5.931, 20.185], [-0.725, 2.964, 20.169]]}}], "run_times": ["structure search with the learned potential PET-MAD (212 atoms): 1,375 s on 16 vCPUs (AMD EPYC).", "r²SCAN relaxation in our DFT code (212 atoms): 240 s on 16 vCPUs (AMD EPYC).", "r²SCAN single point in our DFT code (212 atoms): 718 s on 16 vCPUs (Intel Xeon)."]}